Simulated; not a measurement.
{"formula": "PbVO3Cl", "space_group": "Pnma", "property": "relaxed structure and ground state", "method": {"name": "PBE", "program": "dft", "in_general": "The crystal is relaxed with density functional theory in a plane-wave PAW code, using PBE, a GGA functional, with spin. DFT starts from a learned potential's guess (PET-MAD or PET-OMat) where that lies near the starting structure, and from the starting structure too where the guess goes far. A few collinear magnetic orders are tried wherever a moment survives, and the relaxation keeps the starting symmetry unless such an order lowers it. All this is at 0 K, for perfectly ordered crystals, without zero-point energy, spin–orbit coupling, a Hubbard U or long-range dispersion forces.", "caveats": ["Spin–orbit coupling, which is left out, may narrow this gap. In our tests on 186 insulators with lead, pooled over methods from PBE and r²SCAN to hybrids and G₀W₀, it took 0.3 eV off the gap in the median, and up to 1.4."]}, "structure": {"cell": {"a": 10.607, "b": 5.329, "c": 7.413}, "sites": [["Pb", "4c", 0.153, 0.25, 0.1185], ["V", "4c", 0.0254, 0.25, 0.5692], ["O", "4c", 0.1328, 0.25, 0.7236], ["O", "8d", 0.0813, 0.0096, 0.3859], ["Cl", "4c", 0.3938, 0.25, 0.4502]], "relaxed_in": "PBE", "starting_structure": "a measured one from the Crystallography Open Database", "before_relaxation": {"space_group": "Pnma", "cell": {"a": 10.022, "b": 5.287, "c": 7.171}, "sites": [["Pb", "4c", 0.1701, 0.25, 0.1154], ["V", "4c", 0.0274, 0.25, 0.5681], ["O", "4c", 0.1401, 0.25, 0.7284], ["O", "8d", 0.0892, 0.0084, 0.3867], ["Cl", "4c", 0.3951, 0.25, 0.447]]}}, "values": {"volume_Å3_per_atom": 17.46, "density_g_per_cm3": 5.41, "formation_energy_eV_per_atom": -1.895, "band_gap_eV": 2.26, "least_direct_gap_eV": 2.38, "magnetic_order": "none"}, "measured": ["Measured at 153 K: a = 10.022 Å, b = 5.287 Å and c = 7.171 Å (Sahin and Emirdag-Eanes, Zeitschrift für Kristallographie - New Crystal Structures 222, 159, 2007; COD 8102966). The relaxed volume is 10.3% larger. In the measured cell, the relaxed fractional coordinates put every atom within 0.18 Å of its measured place."], "notes_on_the_results": {"notes": ["Relaxed PbVO₃Cl: space group Pnma, 24 atoms in the primitive cell, 17.46 Å³ per atom, 5.41 g/cm³", "Neighbours: Pb has 3 O (2 at 2.48 and 1 at 2.94 Å, the nearest two 62° apart) and 3 Cl (1 at 2.80 and 2 at 2.98 Å) [1 more Cl at 3.55 Å]. V has 5 O (1 at 1.61, 2 at 1.82 and 2 at 1.96 Å) [VO₅ square pyramid]. O1 has 1 V at 1.61 Å and 1 Pb at 2.94 Å (V–O–Pb 139°). O2 has 2 V at 1.82 and 1.96 Å (101° apart) and 1 Pb at 2.48 Å. Cl has 3 Pb (1 at 2.80 and 2 at 2.98 Å). The shortest V–V distance is 2.91 Å and Pb–V 3.60 Å.", "The strongest bonds, judged by their lengths, form layers, and the shortest contact between those is O–Cl at 3.43 Å.", "DFT ends in this structure both from the starting structure and from a learned potential's guess.", "Formation energy: −1.895 eV per atom, from fcc Pb (space group Fm-3m), bcc V (space group Im-3m), O₂ molecules and Cl₂ molecules.", "Magnetism: no moments survive from a start with parallel spins.", "Band gap (PBE): 2.26 eV, indirect, from a point near k = (0, 0.47, 0.44) to the zone-boundary point k = (0.5, 0, 0.5). The least direct gap is 2.38 eV, at Γ. Spin–orbit coupling, which is left out, may narrow this gap. In our tests on 186 insulators with lead, pooled over methods from PBE and r²SCAN to hybrids and G₀W₀, it took 0.3 eV off the gap in the median, and up to 1.4. Here k is in the reciprocal axes of the conventional cell."]}, "run_times": {"this_calculation": ["The learned potential PET-OMat, first guess at the structure, which DFT may not use (24 atoms): 11 s on 4 vCPUs (AMD EPYC).", "PBE single point, 2 runs (24 atoms, 36 k-points, spin-polarised): 32 s each on 4 vCPUs (AMD EPYC).", "PBE relaxation, 2 runs (24 atoms): 7 s (96 k-points, 2 steps) and 11 s (36 k-points, 9 steps) on 16 vCPUs (AMD EPYC).", "PBE relaxation, 2 runs (24 atoms): 17 s (16 k-points, 7 steps) and 22 s (18 k-points, 6 steps) on 4 vCPUs (AMD EPYC).", "PBE single point with band energies, 2 runs (24 atoms, 45 k-points): 7 s (bands at 53 k-points) and 7 s (bands at 35 k-points) on 16 vCPUs (AMD EPYC).", "PBE single point with band energies, 2 runs (24 atoms, 45 k-points): 10 s (bands at 6 k-points) and 12 s (bands at 14 k-points) on 4 vCPUs (AMD EPYC).", "Together these used 18 vCPU-minutes."]}}